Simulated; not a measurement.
{"formula": "YMg2Au3", "space_group": "P-3m1", "property": "plasma frequency and Fermi velocity", "method": {"name": "r²SCAN", "program": "The DFT code and BoltzTraP2 26.3.1", "known_error": "In our tests on 28 metals, its plasma frequencies missed the measured ones by 13% in the median and were mostly too high, most of all in the magnets Fe and FeSn, at 1.7 and 2.6 times the measured."}, "notes": ["BoltzTraP2 interpolated the bands from 1791 irreducible k-points. The sums over the Fermi surface are at 300 K, without spin–orbit coupling. The plasma frequency is Drude's, unscreened. All electrons are taken to have one mean free path λ, which isn't calculated. Correlations that make electrons heavier are left out."], "structure": {"cell": {"a": 4.683, "c": 12.476}, "sites": [["Y", "2d", "1/3", "2/3", 0.174], ["Mg", "1a", 0, 0, 0], ["Mg", "1b", 0, 0, 0.5], ["Mg", "2d", "1/3", "2/3", 0.6508], ["Au", "2c", 0, 0, 0.2802], ["Au", "2d", "1/3", "2/3", 0.4214], ["Au", "2d", "1/3", "2/3", 0.937]], "relaxed_in": "r²SCAN", "starting_structure": "a calculated one from the Alexandria database"}, "values": {"plasma_frequency_eV": 4.85, "rms_fermi_velocity_1e5_m_per_s": 6.39, "resistivity_times_mean_free_path_1e-16_ohm_m2": 14.6, "lowest_plasma_frequency_eV": 3.94, "highest_plasma_frequency_eV": 5.25, "resistivity_times_mean_free_path_along_best_axis_1e-16_ohm_m2": 12.6, "resistivity_times_mean_free_path_along_worst_axis_1e-16_ohm_m2": 20.9}, "ground_state": {"method": "r²SCAN", "program": "dft", "energy_above_hull_meV_per_atom": 19, "magnetic_order": "none"}, "notes_on_the_results": {"notes": ["The plasma frequency is 5.25 eV in the ab plane and 3.94 along c, with a root mean square of 4.85. On their own k-mesh, these sums have 0.44 states per eV and atom at the Fermi level.", "The resistivity times λ is 12.6 × 10⁻¹⁶ Ω m² in the ab plane and 20.9 along c, with a harmonic mean of 14.6."]}, "run_times": {"this_property": ["r²SCAN single point with band energies, 10 runs (12 atoms, 243 k-points): from 11 s (bands at 50 k-points) to 33 s (bands at 895 k-points) on 16 vCPUs (AMD EPYC), summing to 3.4 min.", "BoltzTraP2, band interpolation and Boltzmann transport, 5 runs (12 atoms, 8 bands): from 7 s (50 irreducible k-points) to 29 s (1,791 irreducible k-points) on 4 vCPUs (AMD EPYC), summing to 66 s.", "Together these used 58 vCPU-minutes."]}}